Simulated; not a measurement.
{"what": "the Si 2p and O 1s XPS lines at a defect", "defect": "a dangling bond on Si, backed by two Si and one O", "place": "0.6 Å into the Si from interface 4, the lower (001) face of Si under SiO₂", "stack": "HfO₂/SiO₂ on Si(001) (model 2)", "series": ["XPS lines: the dangling bonds of one stack, in a stack of HfO₂/SiO₂ on Si(001) (model 2)"], "model": "The clean cell has 289 atoms and is 10.9 × 10.9 Å in the plane. It repeats 16 Å of Si, 6 Å of amorphous SiO₂, 11 Å of amorphous HfO₂ and 6 Å of amorphous SiO₂, with no vacuum. The cell is a periodic stack of 16 Å of Si(001), at its own r²SCAN lattice in the plane, and 11 Å of amorphous HfO₂, of about 9.3 g/cm³, with 6 Å of amorphous SiO₂ between them on each side. The channel's two faces have 24 Si–O and 4 Si–H bonds, and 2 Si–Si between their own atoms. The film has just enough oxygen to close every shell. The learned potentials NEP89 and PET-MAD melted the film and cooled it over about 160 ps, with restraints that kept the faces' chosen bonds, the layers and a small dipole, and kept it from crystallising. It was chosen from several such quenches for a clean gap and a weak field in the channel, in r²SCAN. r²SCAN made and undid 48 defects in it, to let it settle, and relaxed its atoms and its period. A real interface has many local structures, and this is only one model. The disorder of so small a cell leaves a built-in field of about 0.6 V/nm in the film, in HSE06, which shifts its levels with depth.", "method": "XPS binding energies by ΔSCF in VASP 6.6.1, with plane waves to 420 eV and PAW potentials, in the screened hybrid HSE06, the meta-GGA r²SCAN and the GGA PBEsol, each self-consistent. A binding energy is the total energy with one core electron taken from one atom, less the ground state's, with the atoms held. The valence electrons relax about the hole. The hole is spherical and has no spin, and the other core electrons are frozen, so there are no multiplets, spin–orbit splittings, satellites or widths. The structures were relaxed beforehand in our DFT code's HSE06. The runs have the one k-point (¼, ¼, ¼). The electron leaves the cell, and the hole's periodic images are removed by this study's own solution of Komsa and Pasquarello's model, with the layers' calculated optical permittivities. That leaves a lone hole at its nearest interface, with the thick layer on each side going on for ever, and with any layer of under 8.5 Å between them as it is. No layer has free carriers. The defect has the lowest form that a search found near its site, from starts that were built by rule or proposed by learned potentials. It's named as it was built, and its bonds show what it became. Only a few of the added and near atoms have a hole. Most near ones were picked for a bond to an added atom or for the largest change of their potential in our DFT code, so they aren't typical. Each charge has the spin that a search for lower electronic states found in our DFT code, and keeps it with the hole. Of the charges that stayed at the defect, those given are up to three that HSE06 has lowest as the Fermi level crosses the gap of Si, with the one at its top, and the neutral one of a bare O vacancy. None under −4 was tried, and those over +4 only for some impurities and added protons. The defect's own images are removed by that model too, with static permittivities, and its cell is lined up with the clean stack at the far atoms. The PAW files are H, Hf_sv_GW, O and Si_GW. VASP's warning from BRMIX comes once, as a charged cell's run starts from neutral atoms' densities, and is harmless there. Where mixing didn't settle, a run went on by direct minimisation, and any error from FEXCP is that first try's.", "known_errors": "Against measurements, this study's HSE06 values (r²SCAN's at metals) were off on average by 0.32 eV (28.4%) in 55 shifts of atoms at interfaces or defects (with the right sign in 50 of the 51 of 0.3 eV or more), 0.33 eV (12.1%) in 16 shifts between layers (with the right sign in 16 of the 16 of 0.3 eV or more) and 0.42 eV (42% of a typical shift of 1 eV) in 38 lines counted from another element's or from a metal's Fermi level. Our marks are 25% with nine right signs in ten for each of the first two groups, and 0.5 eV for the third. By those, the first misses. Without GeO₂'s values, whose miss led us to change Ge's PAW file, the first group was 0.29 eV (26.6%) off, and the first misses. 49 more measured values have no calculated one. A measured peak's assignment to a bonding is itself often inferred, and some were measured on another shell, as Ga's and Ge's 3d. Of the shifts in the first two groups, Si's 36 were 0.20 eV (10.8%) off; O's 12 were 0.50 eV (32.1%) off. As a test of the frozen core, HSE06's shifts between gas molecules were set against all-electron ΔSCF in PySCF: Si 2p was, on average over 5 shifts, 0.26 eV (12%) too large; O 1s was, on average over 15 shifts, 0.02 eV (1%) off. In r²SCAN, a cell of twice the area moved six shifts in three clean stacks by up to 0.04 eV (4% of a shift of 1 eV), and a 4 × 4 mesh of k-points by up to 0.01. A shift between two layers includes this model's interface dipole. Its error can only be judged from the band offsets, which have the functional's own error too. In our DFT code's HSE06 its barrier for holes from Si into amorphous SiO₂, as a mean over its interfaces, is 0.63 eV (14%) under the median of 4 laboratories' measurements. In our DFT code's HSE06 its barrier for holes from amorphous HfO₂ into amorphous SiO₂, as a mean over its interfaces, is 0.32 eV (32%) under the median of 2 laboratories' measurements. Over this study's defects the size checks average 0.02, 0.03 and 0.07 eV at charges 0, ±1 and ±2 (about 9, 3 and 6% of the initial-state changes), though far-reaching forms have none. At ±3 and ±4, where few have one, the correction for the defect's images averages 0.4 eV (25%). No higher charge has one, so those are the least sure. ", "notes": ["An unpaired electron splits the lines of the atoms that it lies on, and the values are of the mean.", "A hole and its periodic images can pull an empty level under the filled ones, and the lowest state then has electrons in that level, which sudden photoemission need not put there. Where that happened or was likely, or the run didn't settle, the value is instead that of the state which direct minimisation reaches from the ground state's orbitals, with no empty bands, of which VASP warns. That is so in PBEsol for O171 in the clean stack and O240 in the clean stack.", "No value is given where the far atoms' levels don't move as a lone hole would move them, so that its images can't be removed. That is so in PBEsol for O133 in the clean stack.", "No value is given where it wasn't run, as r²SCAN's hole had drawn electrons into an empty level. That is so in HSE06 for Si4 in charge +1 and Si4 in charge 0.", "No value is given where the hole pulls an empty level under the filled ones, and draws electrons into it, which sudden photoemission need not do. That is so in r²SCAN and PBEsol for Si4 in charge +1, O108 in charge +1 and Si4 in charge 0.", "No value is given where a run didn't converge or gave no result. That is so in HSE06 for O108 in charge +1."], "conventions": "A shift is positive where the binding energy is higher, and counts from a layer's mean line in the clean stack: Si 2p from that of the Si and O 1s from that of the amorphous SiO₂ between interfaces 1 and 2. A mean line is that of the layer's regular inner atoms, with their mean initial state and the mean screening of up to three of them. A shift's initial-state part is that of the core's Kohn–Sham level in the ground state, and its final-state part is the rest, which comes from how the hole is screened. Each binding energy is calculated as a difference from the same line in a gas, and put on an absolute scale by the measured Si 2p at 107.3 eV in SiH₄ (as given in Ozaki, arXiv:1607.05544, 2016) and O 1s at 539.9 eV in H₂O (as given in Huang, J. Chem. Theory Comput., 20, 7990, 2024). A shift uses no measured value. The valence edge of Si is its bulk's, at the layer's middle in the clean stack, in each functional's own bands, and a crystal's includes spin–orbit coupling. Its distance from this cell's last filled level is our DFT code's, with r²SCAN's for PBEsol. A measurement from the Fermi level is higher by that level's height over the edge. An IAO charge is an atom's charge in our DFT code's intrinsic atomic orbitals, in HSE06, without the hole. Atoms keep their numbers in the clean stack. A depth counts from the plane that divides two layers, which an interface's own atoms can lie on either side of. Interface 1 is the upper (001) face of Si under SiO₂. Interface 2 is the first interface of SiO₂ with HfO₂. Interface 3 is the second interface of SiO₂ with HfO₂. Interface 4 is the lower (001) face of Si under SiO₂. Added atoms follow the last. A change is an atom's binding energy with the defect, less its own in the clean stack. Places in Å count from the defect's centre, with z across the layers. A size check is what a cell of twice the area, relaxed again, would add to a line's initial-state part, going by the potential at that atom in our DFT code's HSE06. The values don't include it.", "mean_lines_of_the_clean_stack": [{"line": "Si 2p", "layer": "Si", "inner_atoms": 64, "of_which_a_hole_counts_in_the_mean": 1, "shift_eV": "the zero", "Si 2p binding energy from the valence edge of Si, eV": {"HSE06": 99.16, "r²SCAN": 99.3, "PBEsol": 99.61}, "standard_deviation_of_their_initial_state_shifts_in_PBEsol_eV": 0.07, "slope_of_the_layer's_initial_state_shifts_along_z_in_PBEsol_eV_per_nm": 0.09, "part of the line that is screening by the other layers, in the continuum model, eV": 0.03}, {"line": "Si 2p", "layer": "amorphous SiO₂ between interfaces 1 and 2", "inner_atoms": 9, "of_which_a_hole_counts_in_the_mean": 3, "shift_eV": {"HSE06": 4.05, "r²SCAN": 4.13, "PBEsol": 3.73}, "Si 2p binding energy from the valence edge of Si, eV": {"HSE06": 103.21, "r²SCAN": 103.43, "PBEsol": 103.33}, "standard_deviation_of_their_initial_state_shifts_in_PBEsol_eV": 0.23, "slope_of_the_layer's_initial_state_shifts_along_z_in_PBEsol_eV_per_nm": -0.11, "part of the line that is screening by the other layers, in the continuum model, eV": -0.47}, {"line": "O 1s", "layer": "amorphous SiO₂ between interfaces 1 and 2", "inner_atoms": 13, "of_which_a_hole_counts_in_the_mean": 3, "shift_eV": "the zero", "O 1s binding energy from the valence edge of Si, eV": {"HSE06": 532.25, "r²SCAN": 532.54, "PBEsol": 532.67}, "standard_deviation_of_their_initial_state_shifts_in_PBEsol_eV": 0.13, "slope_of_the_layer's_initial_state_shifts_along_z_in_PBEsol_eV_per_nm": -0.11, "part of the line that is screening by the other layers, in the continuum model, eV": -0.52}, {"line": "O 1s", "layer": "amorphous HfO₂", "inner_atoms": 31, "of_which_a_hole_counts_in_the_mean": 3, "shift_eV": {"HSE06": -1.71, "r²SCAN": -1.77, "PBEsol": -1.64}, "O 1s binding energy from the valence edge of Si, eV": {"HSE06": 530.54, "r²SCAN": 530.77, "PBEsol": 531.03}, "standard_deviation_of_their_initial_state_shifts_in_PBEsol_eV": 0.25, "slope_of_the_layer's_initial_state_shifts_along_z_in_PBEsol_eV_per_nm": -0.56, "part of the line that is screening by the other layers, in the continuum model, eV": 0.01}, {"line": "Si 2p", "layer": "amorphous SiO₂ between interfaces 3 and 4", "inner_atoms": 10, "of_which_a_hole_counts_in_the_mean": 3, "shift_eV": {"HSE06": 3.47, "r²SCAN": 3.58, "PBEsol": 3.23}, "Si 2p binding energy from the valence edge of Si, eV": {"HSE06": 102.63, "r²SCAN": 102.89, "PBEsol": 102.83}, "standard_deviation_of_their_initial_state_shifts_in_PBEsol_eV": 0.31, "slope_of_the_layer's_initial_state_shifts_along_z_in_PBEsol_eV_per_nm": 0.22, "part of the line that is screening by the other layers, in the continuum model, eV": -0.57}, {"line": "O 1s", "layer": "amorphous SiO₂ between interfaces 3 and 4", "inner_atoms": 15, "of_which_a_hole_counts_in_the_mean": 3, "shift_eV": {"HSE06": -0.4, "r²SCAN": -0.38, "PBEsol": -0.34}, "O 1s binding energy from the valence edge of Si, eV": {"HSE06": 531.84, "r²SCAN": 532.16, "PBEsol": 532.34}, "standard_deviation_of_their_initial_state_shifts_in_PBEsol_eV": 0.23, "slope_of_the_layer's_initial_state_shifts_along_z_in_PBEsol_eV_per_nm": 0.22, "part of the line that is screening by the other layers, in the continuum model, eV": -0.47}], "the_same_atoms_in_the_clean_stack": [{"atom": "Si4", "place": "0.5 Å into the Si from interface 4", "bonds_angstrom": {"H114": 1.486, "O108": 1.642, "Si10": 2.328, "Si15": 2.335}, "iao_charge": 0.69, "Si 2p shift, eV": {"HSE06": 0.93, "r²SCAN": 1.0, "PBEsol": 0.85}, "parts_of_PBEsol's_shift_eV": {"initial_state": 0.25, "final_state": 0.6}}, {"atom": "O108", "place": "0.1 Å into the Si from interface 4", "bonds_angstrom": {"Si3": 1.634, "Si4": 1.642}, "bond_angles_degrees": [152], "iao_charge": -0.9, "O 1s shift, eV": {"HSE06": -1.45, "r²SCAN": -1.4, "PBEsol": -1.34}, "parts_of_PBEsol's_shift_eV": {"initial_state": -0.35, "final_state": -0.99}}], "with_the_defect": [{"charge": "+1", "net_spin_moment_mu_B": 0, "Fermi levels at which our DFT code's HSE06 has it lowest of the charges that stayed at the defect, in eV over the valence edge of Si where that layer comes nearest, in a gap of 1.13 eV": [0.0, 0.19], "place": "1.0 Å into the Si from interface 4", "atoms_with_a_hole": [{"atom": "Si4", "which": "0.0 Å from the defect's centre", "place": "1.0 Å into the Si from interface 4", "bonds_angstrom": {"O108": 1.597, "Si10": 2.277, "Si15": 2.282}, "bond_angles_degrees": [113, 114, 126], "iao_charge": 0.86, "size_check_eV": -0.05}, {"atom": "O108", "which": "1.6 Å from the defect's centre", "place": "0.2 Å into the Si from interface 4", "bonds_angstrom": {"Si4": 1.597, "Si3": 1.674}, "bond_angles_degrees": [142], "iao_charge": -0.86, "size_check_eV": -0.05}], "near_atoms_angstrom": {"Si4": [0.0, 0.0, 0.0], "O108": [-0.95, -0.99, -0.82], "Si10": [-1.09, 1.79, 0.89], "Si15": [1.78, -1.08, 0.95], "Si3": [-2.09, -2.19, -0.59], "Si19": [-2.5, 0.26, 2.07], "Si20": [0.3, -2.45, 2.22], "Si18": [0.42, 3.08, 2.13], "Si28": [-1.1, -1.04, 3.47], "Si23": [3.03, 0.42, 2.22], "Si7": [3.17, -2.19, -0.58], "O117": [2.31, -2.64, -1.86], "Si1": [-2.15, 3.31, -0.52], "Si11": [-3.83, -1.03, 0.53], "Si12": [-1.09, -3.76, 0.86], "O123": [0.1, -2.51, -3.3], "O111": [-2.57, 2.62, -1.94]}, "PBEsol's initial-state changes of the near atoms' lines, with no hole, eV": {"Si4 2p": 1.45, "O108 1s": 1.02, "Si10 2p": 0.72, "Si15 2p": 0.7, "Si3 2p": 0.5, "Si19 2p": 0.51, "Si20 2p": 0.49, "Si18 2p": 0.35, "Si28 2p": 0.35, "Si23 2p": 0.34, "Si7 2p": 0.45, "O117 1s": 0.35, "Si1 2p": 0.43, "Si11 2p": 0.34, "Si12 2p": 0.33, "O123 1s": 0.27, "O111 1s": 0.32}}, {"charge": "0", "net_spin_moment_mu_B": 1, "hirshfeld_spins_in_dft's_HSE06": {"Si4": 0.59}, "Fermi levels at which our DFT code's HSE06 has it lowest of the charges that stayed at the defect, in eV over the valence edge of Si where that layer comes nearest, in a gap of 1.13 eV": [0.2, 1.13], "place": "0.6 Å into the Si from interface 4", "atoms_with_a_hole": [{"atom": "Si4", "which": "0.0 Å from the defect's centre", "place": "0.6 Å into the Si from interface 4", "bonds_angstrom": {"O108": 1.645, "Si10": 2.325, "Si15": 2.33}, "bond_angles_degrees": [105, 105, 111], "iao_charge": 0.54, "size_check_eV": 0.0}, {"atom": "O108", "which": "1.6 Å from the defect's centre", "place": "0.1 Å into the Si from interface 4", "bonds_angstrom": {"Si3": 1.639, "Si4": 1.645}, "bond_angles_degrees": [152], "iao_charge": -0.89, "O 1s shift, eV": {"HSE06": -1.53, "r²SCAN": -1.48, "PBEsol": -1.43}, "parts_of_PBEsol's_shift_eV": {"initial_state": -0.26, "final_state": -1.17}, "change_eV": {"HSE06": -0.08, "r²SCAN": -0.08, "PBEsol": -0.09}, "parts_of_PBEsol's_change_eV": {"initial_state": 0.09, "final_state": -0.18}, "size_check_eV": 0.0}], "near_atoms_angstrom": {"Si4": [0.0, 0.0, 0.0], "O108": [-1.11, -1.12, -0.47], "Si10": [-1.19, 1.54, 1.27], "Si15": [1.53, -1.17, 1.31], "Si3": [-2.2, -2.3, -0.17], "Si19": [-2.64, 0.14, 2.49], "Si20": [0.17, -2.57, 2.63], "Si7": [2.99, -2.32, -0.1], "O117": [2.18, -2.81, -1.42], "Si18": [0.25, 2.9, 2.53], "Si1": [-2.27, 3.12, -0.05], "Si23": [2.85, 0.24, 2.62], "O123": [-0.04, -2.68, -2.86], "O111": [-2.72, 2.48, -1.49], "O113": [-2.43, -2.96, -1.64], "Si28": [-1.25, -1.19, 3.87], "Si11": [-3.97, -1.17, 0.96]}, "PBEsol's initial-state changes of the near atoms' lines, with no hole, eV": {"Si4 2p": 0.13, "O108 1s": 0.09, "Si10 2p": 0.07, "Si15 2p": 0.06, "Si3 2p": 0.02, "Si19 2p": 0.01, "Si20 2p": 0.01, "Si7 2p": 0.0, "O117 1s": 0.0, "Si18 2p": 0.01, "Si1 2p": 0.0, "Si23 2p": 0.0, "O123 1s": 0.01, "O111 1s": 0.0, "O113 1s": 0.02, "Si28 2p": 0.0, "Si11 2p": 0.01}}], "median minutes for one hole on 32 CPUs, with each functional starting from the last one's orbitals": {"PBEsol": 10.3, "r²SCAN": 12.4, "HSE06": 59.8}, "run_times": ["single points of the ground state in VASP, in PBEsol, then r²SCAN, then HSE06, 3 runs (288 to 289 atoms): 4,516 to 10,471 s each on 32 vCPUs (AMD EPYC).", "single points with a core hole in VASP, in PBEsol, then r²SCAN, then HSE06, 20 runs (288 to 289 atoms): 3,284 to 10,502 s each on 32 vCPUs (AMD EPYC, Intel Xeon).", "single points with a core hole and no empty bands in VASP, from PBEsol's ground state, in PBEsol, 2 runs (289 atoms): 731 to 908 s each on 32 vCPUs (AMD EPYC, Intel Xeon).", "single points with a core hole in VASP, in PBEsol, then r²SCAN, 2 runs (288 atoms): 1,957 to 2,228 s each on 32 vCPUs (AMD EPYC, Intel Xeon)."]}